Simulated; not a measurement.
{"formula": "C12H18Br4", "space_group": "Cc", "property": "point defect", "of": {"defect": "S on Br's site", "site": ["Br", "4a", 0.2901, 0.46, 0.6397]}, "method": {"name": "DD-RSH-CAM supercell at one k-point, with the atoms held where r²SCAN+rVV10 left them after a search in PBEsol, and corrected for its size", "program": "VASP 6.6.1, with our DFT code for the band gap and the permittivities, and pydefect 0.10.1 for the correction", "known_error": "Four deep acceptors' levels were 0.4 to 1.2 eV deeper than measured."}, "notes": ["Charges from +1 to −1 were calculated, in a supercell of 204 atoms whose images lie 11.4 Å apart. There, at one mean-value k-point, away from Γ, VASP relaxed 14 defect structures with PBEsol, and then, with r²SCAN+rVV10, the best at each charge that the defect held. A relaxation stops, often at its first step in the second functional, once it is predicted to gain under 4 meV more in the first or 8 meV in the second, and that gain is counted. One that runs out of steps may have up to 50 meV left. The size correction (after Kumagai and Oba) uses a static permittivity of 2.9 to 3.2 by axis. Of three sites it is on the one that is lowest at a charge of −1, by 0.03 and 0.13 eV in PBEsol. Its other charges were started only there, and on another site its levels may differ. Of the four sites that Br has, only three were calculated.", "Only the nearest neighbours are listed, so longer bonds may be left out.", "The remaining notes are on the crystal's structure and ground state.", "In a crystal of molecules, the gap in r²SCAN+rVV10 was typically 35 to 45% narrower than by G₀W₀ in our tests."], "caution": "Some of these results are doubtful; see the notes after them.", "values": {"host_band_gap_eV": 7.23, "stable_charges": [1, 0, -1], "transition_levels": [{"charges": "+1/0", "above_valence_band_eV": 0.84, "below_conduction_band_eV": 6.39}, {"charges": "0/-1", "above_valence_band_eV": 3.99, "below_conduction_band_eV": 3.24}]}, "structure": {"cell": {"a": 6.545, "b": 31.113, "c": 7.548, "beta": 108.2}, "sites": [["C", "4a", 0, 0.0491, 0], ["C", "4a", 0.0085, 0.0815, 0.685], ["C", "4a", 0.1967, 0.1051, 0.2447], ["C", "4a", 0.2086, 0.1086, 0.7373], ["C", "4a", 0.2106, 0.0658, 0.1306], ["C", "4a", 0.2081, 0.1514, 0.7276], ["C", "4a", 0.3346, 0.1904, 0.0943], ["C", "4a", 0.3914, 0.2121, 0.9366], ["C", "4a", 0.3915, 0.4221, 0.3332], ["C", "4a", 0.4026, 0.1796, 0.7861], ["C", "4a", 0.4097, 0.1286, 0.3313], ["C", "4a", 0.4786, 0.1535, 0.1872], ["H", "4a", 0.0342, 0.3948, 0.899], ["H", "4a", 0.021, 0.017, 0.9513], ["H", "4a", 0.0443, 0.2709, 0.4905], ["H", "4a", 0.0487, 0.34, 0.3345], ["H", "4a", 0.0436, 0.0492, 0.6457], ["H", "4a", 0.0539, 0.1681, 0.6786], ["H", "4a", 0.0766, 0.1268, 0.1556], ["H", "4a", 0.1312, 0.0956, 0.3552], ["H", "4a", 0.1702, 0.1782, 0.043], ["H", "4a", 0.2333, 0.4362, 0.2646], ["H", "4a", 0.2682, 0.2361, 0.8747], ["H", "4a", 0.3184, 0.0707, 0.0474], ["H", "4a", 0.3629, 0.0918, 0.784], ["H", "4a", 0.3642, 0.3899, 0.3804], ["H", "4a", 0.3941, 0.1505, 0.4391], ["H", "4a", 0.3921, 0.4044, 0.0615], ["H", "4a", 0.4161, 0.1984, 0.6675], ["H", "4a", 0.4901, 0.132, 0.0766], ["Br", "4a", 0.2785, 0.3263, 0.7948], ["Br", "4a", 0.2901, 0.46, 0.6397], ["Br", "4a", 0.3119, 0.2344, 0.2777], ["Br", "4a", 0.3645, 0.02, 0.3069]], "relaxed_in": "r²SCAN+rVV10", "starting_structure": "a measured one from the Crystallography Open Database"}, "ground_state": {"method": "r²SCAN+rVV10", "program": "our DFT code", "energy_above_hull_meV_per_atom": 88, "magnetic_order": "none"}, "notes_on_the_results": {"notes": ["VASP then ran DD-RSH-CAM on three of the defect's structures and on the perfect cell, with the atoms held. Those are the states that were stable in r²SCAN or might become so, and the hybrid hasn't tested any other charge. The valence-band top is the perfect cell's highest level, moved by r²SCAN's step from its k-point to the true top, and the gap of 7.2 eV is DD-RSH-CAM's by our DFT code. DD-RSH-CAM's share of exact exchange falls from 100% at short range to 35% at long range, which is the inverse of the crystal's electronic permittivity, and is half way between at 0.4 Å.", "As the Fermi level rises through the gap, the defect's charge goes from +1 to 0, then −1. (+1/0) lies 0.84 eV above the valence-band top and 6.39 eV below the conduction-band bottom. (0/−1) lies 3.99 eV above the valence-band top and 3.24 eV below the conduction-band bottom.", "Counting from the valence-band top, the study from r²SCAN+rVV10's energies, in HSE06's gap of 5.4 eV, has (+1/0) at 0.03 eV; (0/−1) at 2.78 eV. That puts (+1/0) 5.33 eV and (0/−1) 2.57 eV below HSE06's conduction-band bottom.", "At a charge of −1, it has 1 C at 1.82 Å, where Br had 1 C at 2.00 Å. At a charge of 0, with one unpaired electron and 90% of the atoms' spin on one S, it has 1 C at 1.80 Å, where Br had 1 C at 2.00 Å. At a charge of +1, it has 1 C at 1.85 Å and 1 Br at 2.20 Å, where Br had 1 C at 2.00 Å, and lies 1.0 Å off the site, and one Br atom has moved 1.6 Å towards the defect's site.", "At a charge of +1, DD-RSH-CAM leaves a force of 0.7 eV/Å, net of any in the perfect cell, on an atom, so that state might gain up to some tenths of an eV by relaxing.", "In the study in r²SCAN, the last hole at a charge of +1 is bound hardly more deeply, if at all, than one that traps itself in the perfect crystal, which gains perhaps 0.18 eV with its self-interaction avoided. So it may belong or pass to the host, and that charge may not be stable."]}, "run_times": {"this_property": ["Our DFT code, r²SCAN DFPT permittivity and Born charges with their ground state (68 atoms, 15 k-points, further k-points of its own for the field's response): 33 s on 16 vCPUs (AMD EPYC).", "Our DFT code, RPA@r²SCAN dielectric matrix at one q-point with its ground state (68 atoms, 3 k-points, 3,046 empty bands, 100 eV screening cutoff): 8.2 min on 16 vCPUs (Intel Xeon).", "Our DFT code, DD-RSH-CAM single point (68 atoms, 9 k-points): 3.4 min on 32 vCPUs (AMD EPYC).", "Our DFT code, DD-RSH-CAM's screened stand-in single point with band energies (68 atoms, 9 k-points, bands at 2 k-points): 1.8 min on 32 vCPUs (AMD EPYC).", "Our DFT code, r²SCAN single point, 2 runs (68 atoms): 12 s (15 k-points) and 27 s (60 k-points) on 16 vCPUs (AMD EPYC).", "Our DFT code, r²SCAN single point with band energies, 3 runs (68 atoms): from 17 s (15 k-points, bands at 13 k-points) to 29 s (15 k-points, bands at 35 k-points) on 16 vCPUs (AMD EPYC), summing to 65 s.", "Our DFT code, HSE06 single point with band energies (68 atoms, 9 k-points, bands at 2 k-points): 2.0 min on 32 vCPUs (AMD EPYC).", "Our DFT code, r²SCAN DFPT Γ-point phonons, permittivity and Born charges with their ground state (68 atoms, 15 k-points, further k-points of its own for the field's response): 5.5 min on 16 vCPUs (AMD EPYC).", "pydefect, finite-size charge corrections, 15 runs: 2 to 4 s each on 4 vCPUs, summing to 39 s.", "Its runs, timed or not, include those on the perfect crystal, and the semilocal search for the defect's structures."]}}